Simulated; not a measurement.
{"formula": "Cs2NaLuCl6", "space_group": "Fm-3m", "property": "electric field gradients and quadrupole couplings", "method": {"name": "r²SCAN+rVV10", "program": "dft", "known_error": "In our tests on 74 crystals, 83 quadrupole couplings of various elements lay typically 10% from the measured ones, and within 25% four times in five, though small ones can be far off."}, "notes": ["The gradients are for atoms at rest. Vzz is the tensor's principal value of largest size. A coupling is the size of eQVzz/h, for the isotope's tabulated quadrupole moment Q (Stone, IAEA, INDC(NDS)-0833, 2021).", "Spin–orbit coupling is left out, which can move the gradients at and beside Lu. In our tests it moved some heavy elements' by next to nothing, and Bi's in Bi₂Se₃ by over half.", "The remaining notes are on the crystal's structure and ground state.", "The gap of a halide in r²SCAN+rVV10 is typically 25 to 35% too narrow, by our tests."], "structure": {"cell": {"a": 10.55}, "sites": [["Cs", "8c", 0.25, 0.25, 0.25], ["Na", "4a", 0, 0, 0], ["Lu", "4b", 0.5, 0.5, 0.5], ["Cl", "24e", 0.2566, 0, 0]], "relaxed_in": "r²SCAN+rVV10", "starting_structure": "a calculated one from the Materials Project"}, "values": {"sites": {"Cs": {"Vzz_1e21_V_per_m2": 0.0}, "Na": {"Vzz_1e21_V_per_m2": 0.0}, "Lu": {"Vzz_1e21_V_per_m2": 0.0}, "Cl": {"Vzz_1e21_V_per_m2": 4.11, "asymmetry": 0.0, "Vzz_axis": "along ⟨100⟩ (along its bonds to Lu and Na)", "isotope": "35Cl", "quadrupole_coupling_size_MHz": 8.12, "highest_NQR_line_MHz": 4.06}}}, "ground_state": {"method": "r²SCAN+rVV10", "program": "dft", "energy_above_hull_meV_per_atom": 0, "magnetic_order": "none"}, "notes_on_the_results": {"notes": ["Among the atoms of Cl, Vzz lies along 3 different directions.", "By Löwdin's projections, Cl's p orbital along the axis of Vzz holds 1.80 electrons, and the two across it 1.85 each on average. These counts move charge from anions to cations, so they compare only between sites with like neighbours, and to about 0.03 electron. In our tests an imbalance of under 0.2 electron followed the gradient poorly."]}, "run_times": {"this_property": ["r²SCAN+rVV10 single point with electric field gradients (10 atoms, 5×5×5 k-mesh): 16 s on 4 vCPUs (Intel Xeon).", "r²SCAN+rVV10 single point (10 atoms, 5×5×5 k-mesh): 19 s on 4 vCPUs (Intel Xeon).", "Together these used 2.3 vCPU-minutes."]}}